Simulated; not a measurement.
{"formula": "Ni2ZrSn", "space_group": "Fm-3m", "property": "vacancy", "of": {"defect": "Zr vacancy", "charge": 0}, "method": {"name": "r²SCAN supercell, relaxed in a fixed cell", "program": "dft", "known_error": "In 25 pure metals the vacancy's energy was 0.3 eV from the measured one on average and up to 1.1 eV off; no alloy or metallic compound was checked, and of magnetic compounds only two oxides, whose O vacancies were 0.3 and 0.9 eV too high."}, "notes": ["It is in a supercell of 64 atoms that repeats every 10.8 Å.", "In the compound the chemical potential of Zr is at most its element's, and wherever it is lower, the vacancy costs less by as much.", "The values leave out spin–orbit coupling.", "The remaining notes are on the crystal's structure and ground state.", "A real form can lie above another if it is made at high pressure or temperature. DFT can also misrank two forms, as r²SCAN puts rutile above anatase, and hcp Co above bcc."], "values": {"formation_energy_with_its_atom_put_in_its_element_eV": 1.79, "the_same_with_no_atom_moved_eV": 3.21, "element_as": "ω-Zr (space group P6/mmm, lower in r²SCAN than its usual form)", "change_of_net_moment_muB": 0.0}, "structure": {"cell": {"a": 6.264}, "sites": [["Ni", "8c", 0.25, 0.25, 0.25], ["Zr", "4a", 0, 0, 0], ["Sn", "4b", 0.5, 0.5, 0.5]], "relaxed_in": "r²SCAN", "starting_structure": "a measured one from the Crystallography Open Database"}, "ground_state": {"method": "r²SCAN", "program": "dft", "energy_above_hull_meV_per_atom": 76, "magnetic_order": "none"}, "notes_on_the_results": {"notes": ["Relaxing moves the nearest atoms: 8 Ni by 0.12 to 1.11 Å inwards; 6 Sn by 0.12 Å outwards. The distances that shorten by 0.4 Å or more, to under 3.6 Å, are 12 Ni–Ni from 3.13 to 2.55 Å and 6 Ni–Ni from 4.43 to 2.61 Å.", "One Sn lies 7.0 Å away, about as far as the supercell reaches, yet its bond to one Zr, which is 4.4 Å from the defect, goes from 3.13 to 3.24 Å. So the distortion may be that of the defect and its copies together, and a lone one's may differ. A learned potential (PET-OMat) gave DFT its first guess. It also pushed the atoms around this vacancy to look for other minima, and the lowest that it reached in that way led DFT to the form that counts. Such a search can miss a still lower one. Also relaxed: the same site from its first guess, 0.83 eV higher (its largest move is Sn's 0.21 Å). That comparison is only on the relaxation's coarser k-points.", "The remaining notes are on the crystal's structure and ground state.", "Another structure of this formula, one from Alexandria in space group P6_3/mmc, lies 31 meV per atom below the crystal."]}, "run_times": {"this_property": ["The learned potential PET-OMat, relaxations of a supercell with a vacancy (63 atoms, 1 defect position): 37 s on 16 vCPUs (Intel Xeon).", "r²SCAN relaxation in a fixed cell, 3 runs (3×3×3 k-mesh): from 21 s (64 atoms, 5 steps) to 33 s (63 atoms, 5 steps) on 16 vCPUs, summing to 82 s.", "r²SCAN single point, 6 runs (63 atoms): from 14 s (3×3×3 k-mesh) to 1.9 min (3×3×3 k-mesh, spin-polarised) on 16 vCPUs (Intel Xeon), summing to 6.3 min.", "r²SCAN single point, 2 runs (4 atoms): 6 s (432 k-points) and 12 s (3,456 k-points) on 4 vCPUs (Intel Xeon).", "Together these used 2.2 vCPU-hours.", "Its runs, timed or not, include those on the perfect crystal, but not any shared ones behind its element's energy."]}}